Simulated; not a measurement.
{"formula": "YAuGeTe3", "space_group": "P2_1/m", "property": "orbital make-up of the electronic states", "method": {"name": "r²SCAN+rVV10, with Löwdin's projections of the states", "program": "our DFT code", "known_error": "In our tests on 61 crystals, our DFT code and VASP agreed within 0.05 eV on a centre and 1 point on a share nine times in ten, but another choice of orbitals often changes a share by 10 to 60% of itself, and typically moves a centre by 0.1 eV, or by 0.3 for an early metal's d and 0.7 for a metal's p."}, "notes": ["Our DFT code projects the states on free atoms' orbitals, made orthogonal by Löwdin's method, and our own script averages over energy, so counts and shares are approximate.", "A shell's centre is the mean energy of the middle 80% of its filled states, over all its element's atoms, and its marks are the means around their 10% and 90% points. Its count includes its share of the bonds, so a formally empty shell has one too.", "Energies are from the valence-band top, and states are counted down to −12 eV, or −17 for Y 4d, Ge 4s, Ge 4p, Te 5s and Te 5p. A shell may have gaps between its marks, so its centre is a mean and needn't be a level. Weight in a distant band can pull a mark far out, and the centre too.", "The shares of the highest filled and the lowest empty state are means over any states that are degenerate with them. Those within 0.3 eV can differ, since a flatter band nearby can outweigh that state.", "The rest of the states lies in shells that aren't named, such as most elements' outer s, or in no orbital, as between the atoms. Most metals' empty p shells aren't projected on, so their neighbours' counts and shares take in part of that weight.", "The d shell of Y is wide enough to take in part of the neighbours' states, so its weight in the filled states can be too high.", "These states are calculated without spin–orbit coupling, which would split Au 5d and Te 5p.", "The remaining notes are on the crystal's structure and ground state.", "Without spin–orbit coupling, a narrow gap in r²SCAN+rVV10 of a compound of Sb, Te, Hg or Tl can be too wide as well as too narrow.", "With spin–orbit coupling a gap in r²SCAN+rVV10 is usually too narrow, so it needn't be nearer the real one than the gap without."], "values": {"filled_shells": {"Y 4d": {"electrons_per_atom": 2.0, "centre_eV": null, "lower_mark_eV": null, "upper_mark_eV": -0.9}, "Au 5d": {"electrons_per_atom": 9.7, "centre_eV": -4.28, "lower_mark_eV": -5.1, "upper_mark_eV": -2.4}, "Ge 4s": {"electrons_per_atom": 1.9, "centre_eV": -7.28, "lower_mark_eV": -10.9, "upper_mark_eV": -1.5}, "Ge 4p": {"electrons_per_atom": 2.1, "centre_eV": null, "lower_mark_eV": null, "upper_mark_eV": -1.3}, "Te 5s": {"electrons_per_atom": 1.8, "centre_eV": -11.14, "lower_mark_eV": -12.2, "upper_mark_eV": -7.3}, "Te 5p": {"electrons_per_atom": 4.4, "centre_eV": -2.57, "lower_mark_eV": -5.4, "upper_mark_eV": -0.8}}, "shares_within_0.3_eV_of_the_valence_band_top_percent": {"Te 5p": 69, "Au 5d": 11, "Y 4d": 8, "Ge 4s": 5, "Ge 4p": 4, "Te 5s": 1, "the rest": 2}, "shares_within_0.3_eV_of_the_conduction_band_bottom_percent": {"Te 5p": 22, "Y 4d": 20, "Ge 4p": 19, "Te 5s": 7, "Au 5d": 2, "the rest": 31}, "shares_of_the_highest_filled_state_percent": {"Te 5p": 75, "Au 5d": 9, "Ge 4s": 7, "Y 4d": 6, "Ge 4p": 1, "the rest": 3}, "shares_of_the_lowest_empty_state_percent": {"Te 5p": 22, "Ge 4p": 20, "Te 5s": 11, "Y 4d": 9, "Au 5d": 3, "Ge 4s": 1, "the rest": 33}}, "structure": {"cell": {"a": 8.353, "b": 4.267, "c": 10.179, "beta": 105.97}, "sites": [["Y", "2e", 0.231, 0.25, 0.178], ["Au", "2e", 0.628, 0.25, 0.5966], ["Ge", "2e", 0.8696, 0.25, 0.3054], ["Te", "2e", 0.0648, 0.25, 0.864], ["Te", "2e", 0.1976, 0.25, 0.4802], ["Te", "2e", 0.5215, 0.25, 0.8255]], "relaxed_in": "r²SCAN+rVV10", "starting_structure": "a calculated one from the Open Quantum Materials Database"}, "ground_state": {"method": "r²SCAN+rVV10", "program": "our DFT code", "energy_above_hull_meV_per_atom": 113, "magnetic_order": "none"}, "notes_on_the_results": {"notes": ["Part of Y 4d lies far down, among the s bands, which pull its lower mark down to −9.3 eV, and can pull its centre too, which comes out at −2.92 eV, so neither is given as a value.", "Part of Ge 4p lies far down, among the s bands, which pull its lower mark down to −9.9 eV, and can pull its centre too, which comes out at −3.66 eV, so neither is given as a value."]}, "run_times": {"this_property": ["Our DFT code, r²SCAN+rVV10 single point with density of states (12 atoms, 84 k-points, 546-point k-mesh for the density of states): 42 s on 16 vCPUs (AMD EPYC)."]}}